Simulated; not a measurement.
{"formula": "Pa2Os3Si", "space_group": "R-3m", "property": "relaxed structure and formation energy", "method": {"name": "r²SCAN", "program": "dft", "known_error": "On compounds of Pa to Cm in our tests, with or without rVV10, it missed over 50 measured formation enthalpies by 0.07 to 0.08 eV per atom and 147 volumes by 2.2% on average. Its competing phases and elements may have used any of our builds. Put on one zero, their energies agreed within 0.13 meV per atom in nine of ten, but about one magnetic run in fifty ended in another state."}, "notes": ["A learned potential took the relaxation's first steps, and DFT finished it. No distortion of lower symmetry was looked for, except any that an order of spins or orbitals brings, so the crystal may be unstable against one.", "The values with spin–orbit coupling rest on a further run, with no atom moved. All the others leave it out. With Pa to Cm we haven't tested the coupling's effect on the formation energy against measurement, and it can differ much between functionals and between programs.", "The hull is built from a list of measured and predicted phases of these elements, in the same method. Most of those were relaxed by a learned potential and then loosely by DFT, which in a few left the potential's cell as it was.", "In our tests the cohesive energies of 22 transition metals missed by 0.4 eV per atom on average, and a compound carries its elements' errors in proportion.", "In our tests the cohesive energies of Th to Cm missed by up to 1 eV per atom.", "The states at the Fermi level are averaged over about 0.1 eV.", "Our list of phases has no other structure of this formula, so none was compared.", "Few compounds of Pa have been made, so a missing competing phase is likelier than usual.", "Protactinium has no stable isotope, so this crystal is radioactive.", "DFT can miss strong correlation in the 5f bands of protactinium, so the real states at the Fermi level may be quite different."], "values": {"formation_energy_eV_per_atom": -0.556, "energy_above_hull_meV_per_atom": 22, "cohesive_energy_eV_per_atom": 7.52, "band_gap_eV": 0.0, "states_at_fermi_level_per_eV_per_atom": 1.0, "unenhanced_sommerfeld_coefficient_mJ_per_K2_per_mol_of_atoms": 2.35, "density_g_per_cm3": 16.9, "volume_Å3_per_atom": 17.37, "magnetic_order": "none", "formation_energy_with_spin_orbit_eV_per_atom": -0.585, "band_gap_with_spin_orbit_eV": 0.0, "states_at_fermi_level_with_spin_orbit_per_eV_per_atom": 0.97, "dimensions_of_bonding": 3, "is_polar": false, "nearest_neighbours_Å": {"Os–Si": 2.51, "Pa–Pa": 2.86}, "neighbours": {"Pa": "4 Pa (1 at 2.86 and 3 at 3.38 Å), 9 Os (3 at 2.90 and 6 at 3.15 Å) and 3 Si at 3.27 Å", "Os": "2 Si at 2.51 Å (180° apart), 4 Os at 2.80 Å and 6 Pa (2 at 2.90 and 4 at 3.15 Å)", "Si": "6 Os at 2.51 Å and 6 Pa at 3.27 Å [icosahedron]"}, "lowest_mixture_of_other_formulas": [{"formula": "Pa4Os7Si6", "space_group": "Im-3m", "share_of_atoms": 0.472, "formation_energy_eV_per_atom": -0.761, "structure_is_from": "Alexandria"}, {"formula": "PaOs", "space_group": "Cmcm", "share_of_atoms": 0.444, "formation_energy_eV_per_atom": -0.493, "structure_is_from": "OQMD"}, {"formula": "Os", "share_of_atoms": 0.083}], "energy_above_that_mixture_meV_per_atom": 22}, "structure": {"cell": {"a": 5.601, "c": 11.507}, "sites": [["Pa", "6c", 0, 0, 0.3756], ["Os", "9d", 0.5, 0, 0.5], ["Si", "3a", 0, 0, 0]], "relaxed_in": "r²SCAN", "before_relaxation": {"source": "a calculated one from the Alexandria database", "space_group": "R-3m", "cell": {"a": 5.617, "c": 11.59}, "sites": [["Pa", "6c", 0, 0, 0.3762], ["Os", "9d", 0.5, 0, 0.5], ["Si", "3a", 0, 0, 0]]}}, "notes_on_the_results": {"notes": ["The formation energy is relative to tetragonal Pa, hcp Os and diamond Si.", "The relaxed crystal is itself among the listed phases, one from Alexandria.", "No lower state came from starting with parallel or opposed spins."]}, "run_times": {"relaxation_and_ground_state": ["The learned potential PET-MAD, first guess at the structure, which DFT may not use (6 atoms): 13 s on 4 vCPUs (Intel Xeon).", "r²SCAN single point, 13 runs: from 8 s (6 atoms, 7×7×7 k-mesh, light settings) to 45 s (12 atoms, 200 k-points, spin-polarised, light settings) on 4 vCPUs (Intel Xeon), summing to 4.4 min.", "r²SCAN single point, 5 runs (12 atoms, spin-polarised, light settings): from 7 s to 37 s (both of those: 216 k-points) on 16 vCPUs, summing to 95 s.", "r²SCAN relaxation (6 atoms, 500 k-points, 5 steps): 17 s on 4 vCPUs (Intel Xeon).", "r²SCAN single point with band energies (6 atoms, 484 k-points, bands at 247 k-points): 38 s on 4 vCPUs (Intel Xeon).", "r²SCAN single point with density of states (6 atoms, 175 k-points, 1,400-point k-mesh for the density of states): 19 s on 4 vCPUs (Intel Xeon).", "r²SCAN+SOC single point with density of states (6 atoms, 175 k-points, 1,400-point k-mesh for the density of states): 29 s on 16 vCPUs (Intel Xeon).", "Together these used 56 vCPU-minutes."]}}